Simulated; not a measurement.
{"formula": "MoOF3", "space_group": "Cm", "property": "band gap and magnetic moments under pressure", "method": {"name": "r²SCAN+U+rVV10 (U = 2.7 eV on Mo), from cells of slightly less and more volume with the shape and atoms relaxed, at 0 K", "program": "dft", "known_error": "In our tests of r²SCAN on nine mostly stiff crystals without moments, the gap's dE/d ln V was on average 1.0 eV from the measured one and its dE/dP 7 meV per GPa, though a soft crystal's error per GPa can be many times that, and those tests say nothing of a magnet's slopes."}, "notes": ["Its molecules, chains or layers are only weakly bound to one another, so the modulus, and any slope per GPa, is rough.", "The remaining notes are on the crystal's structure and ground state.", "r²SCAN+U+rVV10 can choose the wrong magnetic order, or give one to a crystal that really has none.", "With a U, an order of the d orbitals can distort a crystal far more than it really does."], "caution": "The crystal's structure or ground state is in some doubt; see the notes after the results.", "structure": {"cell": {"a": 5.554, "b": 8.031, "c": 5.56, "beta": 90.1}, "sites": [["Mo", "2a", 0, 0, 0], ["Mo", "2a", 0.4527, 0, 0.501], ["O", "2a", 0.1994, 0, 0.2407], ["O", "2a", 0.2005, 0, 0.7599], ["F", "2a", 0.7046, 0, 0.2515], ["F", "2a", 0.7093, 0, 0.7652], ["F", "4b", 0.4223, 0.2769, 0.0099], ["F", "4b", 0.4543, 0.2342, 0.5099]], "relaxed_in": "r²SCAN+U+rVV10 (U = 2.7 eV on Mo)", "starting_structure": "a calculated one from the Alexandria database"}, "values": {"gap_slope_with_pressure_meV_per_GPa": -55.4, "gap_slope_with_log_volume_eV": 2.23, "least_direct_gap_slope_with_log_volume_eV": 1.52, "log_moment_slope_with_log_volume": 0.01, "hydrostatic_bulk_modulus_GPa": 40.2}, "ground_state": {"method": "r²SCAN+U+rVV10", "program": "dft", "energy_above_hull_meV_per_atom": 2, "band_gap_eV": 1.41, "magnetic_order": "antiferromagnetic"}, "notes_on_the_results": {"notes": ["With 2% less and more volume (steps of 0.02 in ln V), and the shape and atoms relaxed, in the same magnetic order, the pressure changes by +0.89 and −0.72 GPa, which is a bulk modulus of 40.2 GPa. Each 1% of volume changes a by 0.12%, b by 0.76% and c by 0.12%, and the angles too.", "The r²SCAN+U+rVV10 gap changes by −43 meV when squeezed and by +46 meV when stretched, so dE/d ln V is 2.23 eV and dE/dP is −55.4 meV per GPa.", "The least direct gap changes by −28 meV when squeezed and by +33 meV when stretched, so its dE/d ln V is 1.52 eV and its dE/dP is −37.9 meV per GPa.", "The integral of the spin density's size, which is 0.22 μB per atom, changes by −0.02% when squeezed and by +0.02% when stretched, so d ln m/d ln V is 0.01.", "The remaining notes are on the crystal's structure and ground state.", "The crystal's relaxation began in space group Cmcm with 10 atoms in the primitive cell, and didn't keep that symmetry.", "The gap in r²SCAN+U+rVV10 may be too narrow, but a U on Mo or W can also open a gap in a crystal that is really a metal."]}, "run_times": {"this_property": ["r²SCAN+U+rVV10 relaxation in a fixed cell, 9 runs (20 atoms, 168 k-points, spin-polarised): from 39 s (1 step) to 4.0 min (9 steps) on 16 vCPUs (AMD EPYC), summing to 20 min.", "r²SCAN+U+rVV10 single point with band energies, 3 runs (20 atoms, 168 k-points, spin-polarised): from 46 s (bands at 80 k-points) to 74 s (bands at 86 k-points) on 16 vCPUs (AMD EPYC), summing to 3.0 min.", "Together these used 6.2 vCPU-hours."]}}